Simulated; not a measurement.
{"formula": "Sr3SnAs4", "space_group": "Pnma", "property": "point defect", "of": {"defect": "S on As's site", "site": ["As", "4c", 0.1849, 0.25, 0.7879]}, "method": {"name": "DD-RSH-CAM supercell at one k-point, with the atoms held where r²SCAN+rVV10 left them after a search in PBEsol, and corrected for its size", "program": "VASP 6.6.1, with our DFT code for the band gap and the permittivities, and pydefect 0.10.1 for the correction", "known_error": "Seventeen donors' levels were 0.19 eV from measured ones on average, but the six deeper than 0.1 eV were 0.4 off and the worst 1.7."}, "notes": ["Only the nearest neighbours are listed, so longer bonds may be left out.", "A shallow level's depth isn't the hybrid's own, since the model takes its mass and permittivity from the study in r²SCAN."], "caution": "Some of these results are doubtful; see the notes after them.", "structure": {"cell": {"a": 8.546, "b": 10.811, "c": 9.982}, "sites": [["Sr", "4c", 0.156, 0.25, 0.0903], ["Sr", "8d", 0.0514, 0.5536, 0.3102], ["Sn", "4c", 0.265, 0.25, 0.5425], ["As", "4c", 0.0205, 0.25, 0.3897], ["As", "4c", 0.1849, 0.25, 0.7879], ["As", "8d", 0.1304, 0.5327, 0.9603]], "relaxed_in": "r²SCAN+rVV10", "starting_structure": "a calculated one from the Alexandria database"}, "values": {"host_band_gap_eV": 1.18, "stable_charges": [1, 0], "further_charges_may_be_stable": true, "transition_levels": [{"charges": "+1/0", "above_valence_band_eV": 1.17, "below_conduction_band_eV": 0.01, "kind": "shallow donor"}]}, "ground_state": {"method": "r²SCAN+rVV10", "program": "our DFT code", "energy_above_hull_meV_per_atom": 83, "magnetic_order": "none"}, "notes_on_the_results": {"notes": ["Charges from +1 to −1 were calculated, in a supercell of 64 atoms whose images lie 13.1 Å apart. There, at one mean-value k-point, away from Γ, VASP relaxed twelve defect structures with PBEsol, and then, with r²SCAN+rVV10, the best at each charge that the defect held. A relaxation stops, often at its first step in the second functional, once it is predicted to gain under 4 meV more in the first or 8 meV in the second, and that gain is counted. One that runs out of steps may have up to 50 meV left. The size correction (after Kumagai and Oba) uses a static permittivity of 19 to 29 by axis. Of three sites it is on the one that is lowest at a charge of +1, by 0.40 and 1.17 eV in PBEsol. Its other charges were started only there, and on another site its levels may differ.", "VASP then ran DD-RSH-CAM on two of the defect's structures and on the perfect cell, with the atoms held. Those are the states that were stable in r²SCAN or might become so, and the hybrid hasn't tested any other charge. The valence-band top is the perfect cell's highest level, moved by r²SCAN's step from its k-point to the true top, and the gap of 1.2 eV is DD-RSH-CAM's by our DFT code. These values leave out spin–orbit coupling, which hardly changes the ground state's gap. DD-RSH-CAM's share of exact exchange falls from 100% at short range to 8% at long range, which is the inverse of the crystal's electronic permittivity, and is half way between at 0.4 Å.", "As the Fermi level rises through the gap, the defect's charge goes from +1 to 0. (+1/0) is shallow: no deeper state of its electron was found, and a hydrogen-like model with a calculated band mass of 0.4 free-electron masses binds it by roughly 0.011 eV. No negative state was found to be stable in the gap (but no starting structure put a second electron into the first one's distortion).", "Counting from the valence-band top, the study from r²SCAN+rVV10's energies, in HSE06's gap of 1.1 eV, has (+1/0) at 1.08 eV. That puts (+1/0) 0.07 eV below HSE06's conduction-band bottom. That study's energy at a charge of 0 isn't plain r²SCAN's, whose self-interaction tends to spread a carrier. The trapped electron's energy is taken from its orbital, as calculated in the same structure without that carrier. Not all of that study's levels are settled.", "At a charge of +1, it has 1 Sn at 2.56 Å and 5 Sr at 3.03 to 3.09 Å, where As had 1 Sn at 2.54 Å and 5 Sr at 3.03 to 3.10 Å.", "At a charge of −1 the extra electrons spread widely from each of the search's usual starting structures that settled in PBEsol, whose conduction band lies too low. So four distorted starting structures were relaxed again at a k-point where that band lies 0.17 eV higher. The lowest structure that kept those electrons localised wasn't the best at that charge back at the usual k-point. A DX centre isn't ruled out.", "The remaining notes are on the crystal's structure and ground state.", "At its size, the gap in r²SCAN+rVV10 is typically 20 to 40% too narrow, by our tests, and can be under half the real one."]}, "run_times": {"this_property": ["Our DFT code, r²SCAN DFPT permittivity and Born charges with their ground state (32 atoms, 36 k-points, 288-point k-mesh for the density and further k-points of its own for the field's response): 13 min on 32 vCPUs (AMD EPYC).", "Our DFT code, RPA@r²SCAN dielectric matrix at one q-point with its ground state (32 atoms, 1 k-point, 3,847 empty bands, 100 eV screening cutoff): 3.9 min on 16 vCPUs (Intel Xeon).", "Our DFT code, DD-RSH-CAM single point (32 atoms, 8 k-points): 2.0 min on 32 vCPUs (AMD EPYC).", "Our DFT code, DD-RSH-CAM's screened stand-in single point with band energies (32 atoms, 8 k-points, bands at 5 k-points): 6.0 min on 32 vCPUs (AMD EPYC).", "Our DFT code, r²SCAN single point, 2 runs (32 atoms): 9 s (54 k-points) and 12 s (3×3×3 k-mesh) on 16 vCPUs (AMD EPYC).", "Our DFT code, r²SCAN single point with band energies, 4 runs (32 atoms, 36 k-points): from 17 s (bands at 4 k-points) to 43 s (bands at 22 k-points) on 16 vCPUs, summing to 2.0 min.", "Our DFT code, HSE06 single point with band energies (32 atoms, 8 k-points, bands at 5 k-points): 3.9 min on 32 vCPUs (AMD EPYC).", "Our DFT code, r²SCAN DFPT Γ-point phonons, permittivity and Born charges with their ground state (32 atoms, 36 k-points, 288-point k-mesh for the density and further k-points of its own for the field's response): 19 min on 32 vCPUs (Intel Xeon).", "pydefect, finite-size charge corrections, 20 runs: 1 to 4 s each on 4 vCPUs, summing to 49 s.", "Its runs, timed or not, include those on the perfect crystal, and the semilocal search for the defect's structures."]}}